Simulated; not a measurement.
{"formula": "Na2S2", "space_group": "P6_3/mmc", "property": "relaxed structure and ground state", "method": {"name": "vdW-DF-cx", "program": "VASP 6.6.1", "in_general": "The crystal is relaxed with density functional theory in VASP, a plane-wave PAW code, using vdW-DF-cx, a nonlocal van der Waals functional, with spin. DFT starts from a learned potential's guess (PET-MAD or PET-OMat) where that lies near the starting structure, and from the starting structure too where the guess goes far. A few collinear magnetic orders are tried wherever a moment survives, and the relaxation keeps the starting symmetry unless such an order lowers it. All this is at 0 K, for perfectly ordered crystals, without zero-point energy, spin–orbit coupling or a Hubbard U. VASP gives the energies, forces and stresses, and our own optimiser moves the atoms and the cell, with the stress corrected for the finite cutoff.", "caveats": ["This is β-Na₂S₂, one of its two hexagonal forms."]}, "notes": ["Its formula, as written here, counts as 2 formula units."], "structure": {"cell": {"a": 4.491, "c": 10.177}, "sites": [["Na", "2a", 0, 0, 0], ["Na", "2c", "1/3", "2/3", 0.25], ["S", "4f", "1/3", "2/3", 0.6429]], "relaxed_in": "vdW-DF-cx", "starting_structure": "a calculated one from the Materials Project", "before_relaxation": {"space_group": "P6_3/mmc", "cell": {"a": 4.452, "c": 10.176}, "sites": [["Na", "2a", 0, 0, 0], ["Na", "2c", "1/3", "2/3", 0.25], ["S", "4f", "1/3", "2/3", 0.6442]]}}, "values": {"volume_Å3_per_atom": 22.22, "density_g_per_cm3": 2.06, "formation_energy_eV_per_atom": -0.889, "band_gap_eV": 1.26, "least_direct_gap_eV": 1.26, "magnetic_order": "none"}, "notes_on_the_results": {"notes": ["Relaxed Na₂S₂ (its formula unit is taken as NaS): space group P6_3/mmc, 8 atoms in the primitive cell, 22.22 Å³ per atom, 2.06 g/cm³", "Neighbours: Na1 has 6 S at 2.97 Å [NaS₆ octahedron, angles 82 to 98°]. Na2 has 6 S at 2.81 Å. S has 1 S at 2.18 Å and 6 Na (3 at 2.81 and 3 at 2.97 Å). The shortest Na–Na distance is 3.63 Å.", "Formation energy: −0.889 eV per atom, from bcc Na (space group Im-3m) and orthorhombic S₈ (space group Fddd).", "Magnetism: no moments survive from a start with parallel spins.", "Band gap (vdW-DF-cx): 1.26 eV, direct, at Γ."]}, "run_times": {"this_calculation": ["VASP, vdW-DF-cx single point, 2 runs (8 atoms): 20 s (32 k-points, spin-polarised, light settings) and 33 s (147 k-points) on 16 vCPUs (Intel Xeon).", "The learned potential PET-OMat, finite-difference Hessian to precondition DFT's relaxation (8 atoms): 9 s on 4 vCPUs (Intel Xeon).", "VASP, vdW-DF-cx relaxation (8 atoms, 32 k-points, 3 steps): 58 s on 16 vCPUs (Intel Xeon).", "VASP, vdW-DF-cx single point with band energies (8 atoms, 75 k-points, bands at 48 k-points): 34 s on 16 vCPUs (Intel Xeon).", "Together these used 39 vCPU-minutes."]}}